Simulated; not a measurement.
{"formula": "CsTaB2O6", "space_group": "Pmn2_1", "property": "point defect", "of": {"defect": "W on Ta's site"}, "method": {"name": "r²SCAN supercell at one k-point, searched from several starting structures in PBEsol, relaxed in VASP, given its energies by single points in our DFT code, corrected for its size, and set against HSE06's band edges", "program": "VASP 6.6.1 for the supercells' structures, with our DFT code for their energies, our DFT code for the band edges and the permittivity, and pydefect 0.10.1 for the correction", "known_error": "Twenty donors' levels were 0.15 eV from measured ones on average, but the seven deeper than 0.1 eV were 0.4 off and the worst 1.4; formation energies were 0.5 eV off for Schottky and Frenkel pairs, nearly all in halides, and a like calculation of neutral oxygen vacancies was 0.8 eV off. All those tests but the oxygen vacancies' had VASP's energies for the supercells, and not our DFT code's. The cells weren't relaxed again in our DFT code, which would usually change the energies only slightly. A capture's relaxation and emission peak are more sensitive to that."}, "notes": ["Charges from +1 to −3 were calculated, in a supercell of 80 atoms whose images lie 10.9 Å apart. There, at one mean-value k-point, away from Γ, VASP relaxed 19 defect structures with PBEsol, and then, with r²SCAN, the best at each charge that the defect held. A relaxation stops, often at its first step in the second functional, once it is predicted to gain under 4 meV more in the first or 8 meV in the second, and that gain is counted. One that runs out of steps may have up to 50 meV left. The size correction (after Kumagai and Oba) uses a static permittivity of 10 to 22 by axis.", "Where W has a partly filled d or f shell, its levels are less sure, since r²SCAN misplaces such a shell.", "Each charge's spin was chosen at a k-point that splits degenerate levels, and in PBEsol unless another came close there, so a higher one may be the true one. Only the nearest neighbours are listed, so longer bonds may be left out. In such a compound of Ta, HSE06's gap may be too wide as well as too narrow, and the levels' depths err with it. The edges' error also passes into the formation energies of charged states, and of those with a shallow or localised carrier.", "Spin–orbit coupling is left out, though it is strong in the 5d shell of W, so any level or spin that involves that shell is less sure.", "The remaining notes are on the crystal's structure and ground state.", "In a wide-gap oxide of Ti, V, Nb, Ta, Mo or W, the gap in r²SCAN is typically 0 to 15% below the measured edge of absorption, by our tests."], "caution": "Some of these results are doubtful; see the notes after them.", "structure": {"cell": {"a": 7.606, "b": 3.91, "c": 9.834}, "sites": [["Cs", "2a", 0, -0.0164, 0], ["Ta", "2a", 0, 0.5592, 0.3852], ["B", "4b", 0.1626, 0.4938, 0.6741], ["O", "2a", 0, 0.0382, 0.3827], ["O", "2a", 0, 0.4806, 0.7402], ["O", "4b", 0.1756, 0.5334, 0.5378], ["O", "4b", 0.1914, 0.5368, 0.2517]], "relaxed_in": "r²SCAN", "starting_structure": "a measured one from the Crystallography Open Database"}, "values": {"host_band_gap_eV": 4.94, "stable_charges": [1, 0, -1], "transition_levels": [{"charges": "+1/0", "above_valence_band_eV": 4.03, "below_conduction_band_eV": 0.91}, {"charges": "0/-1", "above_valence_band_eV": 4.3, "below_conduction_band_eV": 0.63}], "formation_energy_with_fermi_level_at_valence_band_top_eV": {"+1": -3.17, "0": 0.86, "-1": 5.16, "-2": 10.38}, "formation_energy_with_fermi_level_in_mid_gap_eV": -0.7, "growth_for_these_energies": {"favours_the_defect": "most", "chemical_potentials_from_elements_at_0_K_eV": {"W": 0.0, "Ta": -3.05}, "in_equilibrium_with": ["elemental W", "solid CsB₃O₅ from the Materials Project", "solid TaBO₄ from the Materials Project", "solid CsTaWO₆ from our own calculations"]}, "unpaired_electrons": {"+1": 0, "0": 1, "-1": 2}, "capture_of_a_carrier": {"charge_before": 0, "captures": "hole", "zero_phonon_line_eV": 4.03, "relaxation_energy_eV": null, "mean_phonon_energy_meV": null, "huang_rhys_factor": null, "classical_barrier_to_nonradiative_capture_eV": null, "emission_peak_if_radiative_eV": null, "emission_width_at_300_K_eV": null}}, "ground_state": {"method": "r²SCAN", "program": "our DFT code", "energy_above_hull_meV_per_atom": 0, "magnetic_order": "none"}, "notes_on_the_results": {"notes": ["Aligned by the mean electrostatic potential, HSE06's valence-band top lies 0.74 eV below r²SCAN's, and its conduction-band bottom 0.24 eV above r²SCAN's, whose gap is 3.95 eV with the supercell's settings. These values leave out spin–orbit coupling, which narrows the ground state's gap by 0.05 eV. Unless it is said below, a deep level stays put while those edges move, so its depth changes by that edge's shift.", "The formation energies and levels are from single points in our DFT code with r²SCAN, at the same k-point, on the structures that VASP relaxed: the perfect cell's and the defect's at charges of +1, 0, −1, −2 and −3. The elements' energies are our DFT code's too, as the chemical potentials are. The structures, the spins, the orbitals that decide which states count and the relaxation that follows a capture are VASP's. So are r²SCAN's own gap and band edges above, and the energy by which the perfect crystal traps a carrier, which therefore compares only roughly with the energies here.", "At a charge of +1, it has 6 O at 1.80 to 1.96 Å, where Ta had 6 O at 1.87 to 2.04 Å. At a charge of 0, with one unpaired electron and 78% of the atoms' spin on one W, it has 6 O at 1.93 to 1.98 Å, where Ta had 6 O at 1.87 to 2.04 Å. At a charge of −1, with two unpaired electrons and 79% of the atoms' spin on one W, it has 6 O at 1.96 to 2.01 Å, where Ta had 6 O at 1.87 to 2.04 Å.", "At a charge of 0 the defect can capture a hole from the valence-band top, which frees 4.03 eV. The energy that the atoms then give to phonons is too sensitive to the small forces that were left on the initial structure, so it isn't given, and nor is what follows from it. Any error in HSE06's gap passes into these energies. Transitions within W's own d or f shells weren't calculated. The hole is taken from its band's edge, though by this method it first traps itself in this crystal, by 1.06 eV, which would lower the zero-phonon line by as much.", "These numbers aren't settled, and are only for information. With the Fermi level at the valence-band top, the formation energy came out at 16.67 eV at a charge of −3.", "O₂ is taken as no richer than at 1000 K and 1 bar, and all else is at 0 K. With the Fermi level less than 3.17 eV above the valence-band top its energy is below zero, so it would form until it had pushed the Fermi level back."]}, "run_times": {"this_property": ["Our DFT code, r²SCAN single point (20 atoms, 36 k-points): 14 s on 4 vCPUs (AMD EPYC).", "Our DFT code, HSE06 single point with band energies (20 atoms, 20 k-points, bands at 3 k-points): 68 s on 16 vCPUs (AMD EPYC).", "Our DFT code, r²SCAN single point with band energies (20 atoms, 72 k-points, bands at 4 k-points): 21 s on 4 vCPUs (AMD EPYC).", "Our DFT code, r²SCAN DFPT Γ-point phonons, permittivity and Born charges with their ground state (20 atoms, 36 k-points, further k-points of its own for the field's response): 64 s on 16 vCPUs (AMD EPYC).", "pydefect, finite-size charge corrections, 23 runs: 2 to 4 s each on 4 vCPUs (AMD EPYC), summing to 60 s.", "Our DFT code, r²SCAN single point, 6 runs (80 atoms, 1 k-point): from 38 s (charged cell) to 2.7 min (spin-polarised, charged cell) on 4 vCPUs (Intel Xeon), summing to 9.1 min.", "Its runs, timed or not, include those on the perfect crystal, and any on an element, but not those behind its hull of competing phases."]}}